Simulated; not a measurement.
{"formula": "Y2MgPdO6", "space_group": "P2_1/c", "property": "elastic stiffness", "method": {"name": "r²SCAN, from the stresses under strains of about 1% with the atoms relaxed, at 0 K", "program": "dft", "known_error": "In our tests of r²SCAN on semiconductors and insulators without moments, the bulk modulus was typically 6% from the measured one (167 crystals), and the shear modulus 4%, mostly too high (57)."}, "notes": ["The constants are the independent ones, in Voigt's notation, with x along a and y in the plane of a and b.", "The first three moduli are a polycrystal's, as Hill's means of Reuss's and Voigt's bounds, and they give the sound speeds and the Debye temperature. The hydrostatic bulk modulus is a single crystal's, in the limit of zero pressure. The minimum conductivity is Cahill's estimate of what vibrations alone would carry in the same solid fully disordered, at high temperature, and isn't the crystal's.", "An elastically stable crystal can still have unstable vibrations.", "The remaining notes are on the crystal's structure and ground state.", "In our tests on compounds of Rh, Ir, Pd, Pt or Au with oxygen or a halogen, the gap in r²SCAN was typically 30 to 50% narrower than HSE06's, which may itself be too wide."], "values": {"bulk_modulus_GPa": 176, "shear_modulus_GPa": 83.7, "young_modulus_GPa": 217, "poisson_ratio": 0.29, "elastically_stable": true, "elastic_constants_GPa": {"C11": 269, "C12": 142, "C13": 107, "C22": 299, "C23": 125, "C33": 271, "C44": 100, "C55": 70.5, "C66": 100, "C15": -4.8, "C25": -4.2, "C35": 9.6, "C46": -3.0}, "density_g_per_cm3": 5.9, "hydrostatic_bulk_modulus_GPa": 175, "bulk_modulus_bounds_GPa": [175, 176], "shear_modulus_bounds_GPa": [82.4, 85.0], "universal_anisotropy_index": 0.17, "bulk_over_shear_modulus": 2.1, "young_moduli_along_x_y_z_GPa": [190, 203, 205], "linear_compressibilities_along_x_y_z_per_TPa": [2.08, 1.42, 2.21], "longitudinal_sound_speed_km_per_s": 6.98, "transverse_sound_speed_km_per_s": 3.77, "mean_sound_speed_km_per_s": 4.2, "debye_temperature_K": 556, "minimum_lattice_thermal_conductivity_W_per_m_K": 1.6}, "structure": {"cell": {"a": 5.297, "b": 5.638, "c": 9.262, "beta": 124.62}, "sites": [["Y", "4e", 0.2697, 0.0723, 0.7491], ["Mg", "2a", 0, 0, 0], ["Pd", "2d", 0.5, 0, 0.5], ["O", "4e", 0.1364, 0.044, 0.2532], ["O", "4e", 0.2502, 0.6927, 0.0576], ["O", "4e", 0.3743, 0.1991, 0.06]], "relaxed_in": "r²SCAN", "starting_structure": "a calculated one from the Alexandria database"}, "ground_state": {"method": "r²SCAN", "program": "dft", "energy_above_hull_meV_per_atom": 10, "magnetic_order": "none"}, "run_times": {"this_property": ["r²SCAN relaxation in a fixed cell for the elastic constants, 9 runs (20 atoms, 90 k-points): from 6 s (1 step) to 25 s (5 steps) on 16 vCPUs (AMD EPYC), summing to 2.4 min."]}}